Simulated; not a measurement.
{"formula": "NaZrVO5", "space_group": "C2/c", "property": "band gap", "method": {"name": "HSE06, without phonons or spin–orbit coupling, but for the values that name the coupling", "program": "dft"}, "notes": ["Coordinates of k are in the reciprocal axes of the conventional cell."], "structure": {"cell": {"a": 7.123, "b": 9.081, "c": 7.554, "beta": 113.98}, "sites": [["Na", "4e", 0, 0.3245, 0.25], ["Zr", "4a", 0, 0, 0], ["V", "4e", 0, 0.6742, 0.25], ["O", "4e", 0, 0.0756, 0.25], ["O", "8f", 0.0955, 0.2155, 0.6218], ["O", "8f", 0.1849, 0.4393, 0.9045]], "relaxed_in": "r²SCAN", "starting_structure": "a calculated one from the Alexandria database"}, "values": {"band_gap_eV": 4.08, "gap_type": "direct", "valence_top_at": "zone-boundary point k = (0, 1, 0)", "conduction_bottom_at": "zone-boundary point k = (0, 1, 0)", "least_direct_gap_eV": 4.08, "band_gap_with_spin_orbit_eV": 4.07}, "ground_state": {"method": "r²SCAN", "program": "dft", "energy_above_hull_meV_per_atom": 31, "band_gap_eV": 2.88, "magnetic_order": "none"}, "notes_on_the_results": {"notes": ["The gap with spin–orbit coupling is HSE06's, less the 0.01 eV that the coupling takes from the gap in r²SCAN on this structure."], "on_the_method": {"known_error": "In our tests on 35 oxides of early transition metals to which it gave over 4 eV, HSE06's gap was always wider than the measured one, mostly an edge of absorption, by 1.0 eV on average."}}, "run_times": {"this_property": ["HSE06 single point with band energies (16 atoms, 45 k-points, bands at 5 k-points): 26 s on 16 vCPUs (Intel Xeon).", "r²SCAN+SOC single point with band energies (16 atoms, 45 k-points, with a search for the band edges over many further k-points): 21 s on 16 vCPUs (Intel Xeon).", "Together these used 13 vCPU-minutes.", "Of these, the runs added for a study of the band edges with spin–orbit coupling (methods run: r²SCAN+SOC) used 5.6 vCPU-minutes.", "A calculation may also rest on runs that weren't added for it."]}}